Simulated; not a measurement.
{"formula": "KFeVS3", "space_group": "P2_1/m", "property": "altermagnetism and spin splitting", "method": {"name": "r²SCAN", "program": "dft", "known_error": "Its classing of a given order agreed with a second analysis for all 137 antiferromagnets in our tests, so it is as sure as the calculated order and structure."}, "notes": ["In the calculated order, spins are opposed in all of the Fe–V pairs at 2.76 Å and in all of the Fe–Fe pairs at 2.84 Å. The real crystal's pattern can be another.", "The remaining notes are on the crystal's structure and ground state.", "r²SCAN's large moments can open a gap in a chalcogenide or pnictide of Fe, Co or Ni that is really a metal, as FeSe is, though a real gap may also be over twice as wide.", "r²SCAN can choose the wrong magnetic order, or give one to a crystal that really has none."], "values": {"is_altermagnet": false, "largest_spin_moment_within_a_sphere_μB": 3.06}, "structure": {"cell": {"a": 8.118, "b": 3.656, "c": 9.425, "beta": 116.68}, "sites": [["K", "2e", 0.0034, 0.25, 0.2437], ["Fe", "2e", 0.531, 0.25, 0.6247], ["V", "2e", 0.4656, 0.25, 0.1547], ["S", "2e", 0.3414, 0.25, 0.864], ["S", "2e", 0.6678, 0.25, 0.453], ["S", "2e", 0.7499, 0.25, 0.8694]], "relaxed_in": "r²SCAN", "starting_structure": "a calculated one from the Open Quantum Materials Database"}, "ground_state": {"method": "r²SCAN", "program": "dft", "energy_above_hull_meV_per_atom": 18, "magnetic_order": "antiferromagnetic"}, "notes_on_the_results": {"notes": ["It isn't an altermagnet, since a translation takes one spin's atoms to the other's, which makes the two spins' bands the same at every k-point. None of the orders that were searched is one."]}}